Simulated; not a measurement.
{"formula": "Na3Ca2RhO6", "space_group": "C2/m", "property": "magnetic ordering temperature, exchange couplings and magnons", "method": {"name": "r²SCAN fit to collinear orders' energies, with a classical Monte Carlo", "program": "The DFT code and UppASD 6.0.2", "known_error": "On insulators in our tests, it came within a quarter of the measured ordering temperature for 8 of 17, and was mostly too high."}, "notes": ["The couplings are from the energies of collinear orders, with the relaxed crystal held. 10 runs were made, in cells of up to 24 atoms. The k-meshes have 60 to 75 points.", "They are fitted to E = −Σ J e·e over pairs of unit vectors, so a positive J favours parallel spins. There are 5 couplings, out to 7.4 Å, which take in those of longer bonds. They have as many terms as there are energies, so nothing tests the fit.", "The magnons are from linear spin-wave theory without anisotropy.", "The Curie–Weiss temperature is much rougher than an ordering temperature, and can have the wrong sign where couplings compete.", "A coupling's neighbours are the number of such pairs that an atom of its first site has, on average.", "With the same couplings, quantum spins S would have mean-field and Curie–Weiss temperatures (S + 1)/S times as large as these classical ones.", "The remaining notes are on the crystal's structure and ground state.", "r²SCAN can choose the wrong magnetic order, or give one to a crystal that really has none."], "caution": "The crystal's structure or ground state is in some doubt; see the notes after the results.", "values": {"neel_temperature_K": 34, "mean_field_temperature_K": 50, "curie_weiss_temperature_K": 9.4, "model_keeps_the_order": true, "magnon_bandwidth_meV": 23, "fastest_magnon_speed_km_per_s": 4.9, "slowest_magnon_speed_km_per_s": 1.8, "mean_spins_with_what_they_induce_μB": {"Rh": 2.0}, "chief_couplings": [{"pair": "Rh–Rh", "distance_Å": 5.65, "neighbours": 4, "spins": "parallel", "J_meV": 2.23}, {"pair": "Rh–Rh", "distance_Å": 5.65, "neighbours": 2, "spins": "parallel", "J_meV": -0.6}, {"pair": "Rh–Rh", "distance_Å": 5.72, "neighbours": 2, "spins": "opposed", "J_meV": -2.93}, {"pair": "Rh–Rh", "distance_Å": 6.59, "neighbours": 2, "spins": "opposed", "J_meV": -0.03}, {"pair": "Rh–Rh", "distance_Å": 7.36, "neighbours": 4, "spins": "opposed", "J_meV": 0.16}]}, "structure": {"cell": {"a": 5.652, "b": 9.797, "c": 5.721, "beta": 109.16}, "sites": [["Na", "2a", 0, 0, 0], ["Na", "4g", 0, 0.337, 0], ["Ca", "4h", 0, 0.1694, 0.5], ["Rh", "2d", 0, 0.5, 0.5], ["O", "4i", 0.2849, 0, 0.7027], ["O", "8j", 0.2214, 0.3525, 0.7185]], "relaxed_in": "r²SCAN", "starting_structure": "a calculated one from the Alexandria database"}, "ground_state": {"method": "r²SCAN", "program": "dft", "energy_above_hull_meV_per_atom": 16, "magnetic_order": "antiferromagnetic"}, "notes_on_the_results": {"notes": ["All of one atom's couplings add up to: Rh +13.0 meV. In such a sum each counts as positive where it favours this order. In the model, parallel spins lie 5.3 meV per spin above this order, with the structure held.", "In the model this order is stable against every small turn, so no spiral, canting or other order lies lower.", "The remaining notes are on the crystal's structure and ground state.", "Without a U, the gap in r²SCAN of a compound with moments on an open d shell can be several times too narrow.", "The ground state leaves out spin–orbit coupling, which is strong on Rh, and can change or remove the moments, and with them the order and any gap."]}, "run_times": {"this_property": ["r²SCAN single point, 10 runs (24 atoms, spin-polarised): from 8 s (75 k-points) to 21 s (64 k-points) on 16 vCPUs, summing to 2.5 min.", "UppASD, classical Heisenberg Monte Carlo temperature scan with the model's ground state and spin waves (2 spins and 14 couplings per cell, supercells of some thousands of spins): 18 s on 16 vCPUs (AMD EPYC).", "Together these used 45 vCPU-minutes."]}}